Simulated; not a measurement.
{"formula": "Ca2Y2Zn3", "space_group": "R-3m", "property": "optical response and colour of a metal", "method": {"name": "r²SCAN", "program": "dft", "known_error": "In our tests on 21 metals, its reflectance near 633 nm missed the measured one by 4 percentage points in the median, but by 19 to 28 in copper, TiN and AuAl₂, and in an earlier test by 38 in VN."}, "notes": ["The spectrum is that of independent particles, without local fields or spin–orbit coupling. The free electrons' damping isn't calculated, but taken as 0.1 eV. The transitions between bands are smeared by 0.1 eV, and their lifetimes, which would smooth peaks and dips, are left out.", "A reflectance is a flat surface's at normal incidence, and the colour is that of its mirror reflection in daylight. They and ε are means over polarisations. The film is free-standing and has that mean ε, and the sunlight is AM1.5G. The sphere is far smaller than the wavelength, and a value for a range is a mean over photon energy. The dip is the lowest clear local minimum from 390 to 750 nm, and its place is only rough.", "The lowest plasmon is taken as the first energy at which ε₁ rises through zero with an ε₂ under 2, or under 5 if that zero is sharp. The strongest peak of energy loss can lie far higher. Over 8 eV ε₁ often grazes zero, so the plasmon can be many eV wide, and another zero could have counted. Its energy hasn't been tested against measurement."], "values": {"unscreened_plasma_energy_of_free_electrons_eV": 2.22, "least_unscreened_plasma_energy_over_polarisations_eV": 1.98, "polarisation_of_plasmon_and_onset": "across c", "lowest_plasmon_eV": 11.78, "interband_onset_eV": null, "reflectance_percent": {"450 nm": 44, "550 nm": 42, "633 nm": 47, "650 nm": 49}, "permittivity_at_633_nm": {"ε1": -2.4, "ε2": 9.5}, "dip_in_reflectance": {"wavelength_nm": 570, "reflectance_percent": 42}, "interband_ε2": {"0.5 eV": 102, "0.75 eV": 42, "1 eV": 25, "1.25 eV": 21, "1.5 eV": 14, "2 eV": 9.1, "3 eV": 9.1, "5 eV": 4.5}, "plasmonic_quality_−ε1/ε2_at_633_nm": 0.25, "colour_CIELAB": {"L*": 71, "a*": 2, "b*": -1, "C*": 2}, "sunlight_absorbed_by_an_opaque_piece_percent": 44, "daylight_through_a_10_nm_film_percent": 41, "width_of_hyperbolic_range_eV": 0.0, "absorption_of_a_small_sphere_in_water_um2_per_um3": {"400 to 700 nm": 24, "700 to 1350 nm": 8.4}, "mean_interband_ε2_from_800_to_2500_nm": 35}, "structure": {"cell": {"a": 5.008, "c": 25.267}, "sites": [["Ca", "6c", 0, 0, 0.1268], ["Y", "6c", 0, 0, 0.3763], ["Zn", "3a", 0, 0, 0], ["Zn", "6c", 0, 0, 0.2574]], "relaxed_in": "r²SCAN", "starting_structure": "a calculated one from the Alexandria database"}, "ground_state": {"method": "r²SCAN", "program": "dft", "energy_above_hull_meV_per_atom": 76, "magnetic_order": "none"}, "notes_on_the_results": {"notes": ["The free electrons' plasma energy is 2.22 eV (2.3 across c and 2.0 along c). The plasmon is given for light polarised across c, where the crystal conducts best. That polarisation's ε₁ first rises through zero at 0.13 eV, but with an ε₂ of 334 that is too damped to count as a plasmon. The lowest zero that is sharp, or has little loss, is the plasmon at 11.78 eV.", "Up to 8 eV, the mean ε₂ of the transitions between bands has a local peak of 4.5 at 6.0 eV. For light polarised across c, the ε₂ of the transitions between bands is already over 1 at 0.3 eV, the lowest energy that is looked at, so no onset is given. A clear window, in which it stays under 1 just above the plasmon, is looked for only where the plasmon lies under 5 eV.", "The absorption of a small sphere of it in water has no strong, clear peak between 0.5 and 5 eV, but rises to 117 μm² per μm³ by 5 eV. The sphere's plasmon needs ε₁ near −3.5 and a small ε₂.", "From 2.39 eV to 3.47 eV, ε₁ is negative for one polarisation and positive for another, and that is the widest of several such stretches. But to count as hyperbolic it has to be larger in size than ε₂ in both, and no such range is 0.05 eV wide. Within that stretch it comes nearest at 2.96 eV, where ε is −1.9 + 9.2i across c and 1.4 + 8.8i along c."]}, "run_times": {"this_property": ["r²SCAN single point with independent-particle optics (7 atoms, 392 k-points, 111 bands, k·p interpolation between the k-points): 71 s on 4 vCPUs (Intel Xeon)."]}}